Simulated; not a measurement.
{"formula": "Ta2NbB4", "space_group": "Immm", "property": "optical response and colour of a metal", "method": {"name": "r²SCAN", "program": "dft", "known_error": "In our tests on 21 metals, its reflectance near 633 nm missed the measured one by 4 percentage points in the median, but by 19 to 28 in copper, TiN and AuAl₂, and in an earlier test by 38 in VN."}, "notes": ["The spectrum is that of independent particles, without local fields or spin–orbit coupling. The free electrons' damping isn't calculated, but taken as 0.1 eV. The transitions between bands are smeared by 0.1 eV, and their lifetimes, which would smooth peaks and dips, are left out.", "A reflectance is a flat surface's at normal incidence, and the colour is that of its mirror reflection in daylight. They and ε are means over polarisations. The film is free-standing and has that mean ε, and the sunlight is AM1.5G. The sphere is far smaller than the wavelength, and a value for a range is a mean over photon energy.", "The lowest plasmon is taken as the first energy at which ε₁ rises through zero with an ε₂ under 2, or under 5 if that zero is sharp. The strongest peak of energy loss can lie far higher. Over 8 eV ε₁ often grazes zero, so the plasmon can be many eV wide, and another zero could have counted. Its energy hasn't been tested against measurement."], "structure": {"cell": {"a": 3.137, "b": 3.295, "c": 14.027}, "sites": [["Ta", "4i", 0, 0, 0.1852], ["Nb", "2b", 0, 0.5, 0.5], ["B", "4i", 0, 0, 0.3662], ["B", "4j", 0.5, 0, 0.4356]], "relaxed_in": "r²SCAN", "starting_structure": "a calculated one, made by putting other elements into a structure from the Materials Project or the Crystallography Open Database and relaxing it with the learned potential PET-OMat"}, "values": {"unscreened_plasma_energy_of_free_electrons_eV": 6.02, "least_unscreened_plasma_energy_over_polarisations_eV": 5.6, "polarisation_of_plasmon_and_onset": "along a", "lowest_plasmon_eV": 23.45, "interband_onset_eV": null, "reflectance_percent": {"450 nm": 49, "550 nm": 49, "633 nm": 54, "650 nm": 56}, "permittivity_at_633_nm": {"ε1": -1.7, "ε2": 18}, "interband_ε2": {"0.5 eV": 53, "0.75 eV": 40, "1 eV": 29, "1.25 eV": 25, "1.5 eV": 25, "2 eV": 17, "3 eV": 15, "5 eV": 12}, "plasmonic_quality_−ε1/ε2_at_633_nm": 0.09, "colour_CIELAB": {"L*": 76, "a*": 2, "b*": 1, "C*": 3}, "sunlight_absorbed_by_an_opaque_piece_percent": 39, "daylight_through_a_10_nm_film_percent": 25, "width_of_hyperbolic_range_eV": 0.0, "absorption_of_a_small_sphere_in_water_um2_per_um3": {"400 to 700 nm": 14, "700 to 1350 nm": 5.2}, "mean_interband_ε2_from_800_to_2500_nm": 33}, "ground_state": {"method": "r²SCAN", "program": "dft", "energy_above_hull_meV_per_atom": 0, "magnetic_order": "none"}, "notes_on_the_results": {"notes": ["The free electrons' plasma energy is 6.02 eV (6.5 along a, 5.9 along b and 5.6 along c). The plasmon is given for light polarised along a, where the crystal conducts best. That polarisation's ε₁ first rises through zero at 2.19 eV, but with an ε₂ of 13 that is too damped to count as a plasmon. The lowest zero that is sharp, or has little loss, is the plasmon at 23.45 eV.", "For light polarised along a, the ε₂ of the transitions between bands is already over 1 at 0.3 eV, the lowest energy that is looked at, so no onset is given. A clear window, in which it stays under 1 just above the plasmon, is looked for only where the plasmon lies under 5 eV.", "At 633 nm, by axis, ε is −4.6 + 15i along a, −0.59 + 18i along b and 0.11 + 21i along c. Depending on the polarisation, it reflects 56% along a, 52% along b and 55% along c, a contrast of 3 points by the unrounded values.", "The absorption of a small sphere of it in water has no strong, clear peak between 0.5 and 5 eV, but rises to 40 μm² per μm³ by 5 eV. The sphere's plasmon needs ε₁ near −3.5 and a small ε₂.", "From 5.63 eV to 8 eV, the highest that is looked at, ε₁ is negative for one polarisation and positive for another, and that is the widest of several such stretches. But to count as hyperbolic it has to be larger in size than ε₂ in both, and no such range is 0.05 eV wide. Within that stretch it comes nearest at 7.28 eV, where ε is 1.7 + 9.1i along a, −1.9 + 9.7i along b and 0.50 + 8.4i along c."]}, "run_times": {"this_property": ["r²SCAN single point with independent-particle optics (7 atoms, 800 k-points, 40 empty bands): 18 min on 4 vCPUs (AMD EPYC)."]}}